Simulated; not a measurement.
{"formula": "LaNiAl3", "space_group": "Pnma", "property": "Bader charges", "method": {"name": "r²SCAN, with Bader's analysis of the density", "program": "our DFT code", "known_error": "In our tests on over 100 crystals, our DFT code's and VASP's mean charges of an element differed by 0.01 e in the median, and by about 0.3 e at most, in perchlorates, where our DFT code's match a calculation with all the electrons."}, "notes": ["Sites are numbered by element in the order of the structure's list, and are given only where an element's atoms differ by 0.05 e or more.", "A Bader charge is not an oxidation state: in a salt it's usually smaller, and in an alloy it also counts how the atoms share the space.", "Our own script averages the atoms' charges, and gives any maximum of the density on a bond between two like atoms of a non-metal or metalloid to those atoms.", "Electrons between the atoms, as in an electride, count as an atom's unless the density has a maximum there."], "values": {"mean_charges_e": {"La": 1.17, "Ni": -3.13, "Al": 0.65}, "charges_of_unlike_sites_e": {"Al1": 0.91, "Al2": 0.36, "Al3": 0.69}, "mean_basin_volumes_Å3": {"La": 23.2, "Ni": 26.7, "Al": 14.6}}, "structure": {"cell": {"a": 8.264, "b": 4.14, "c": 10.938}, "sites": [["La", "4c", 0.1799, 0.25, 0.0093], ["Ni", "4c", 0.1025, 0.25, 0.3561], ["Al", "4c", 0.0526, 0.25, 0.5816], ["Al", "4c", 0.3609, 0.25, 0.7274], ["Al", "4c", 0.3782, 0.25, 0.2766]], "relaxed_in": "r²SCAN", "starting_structure": "a calculated one from the Alexandria database"}, "ground_state": {"method": "r²SCAN", "program": "our DFT code", "energy_above_hull_meV_per_atom": 37, "magnetic_order": "none"}, "run_times": {"this_property": ["Our DFT code, r²SCAN single point with Bader charges (20 atoms, 240 k-points): 26 s on 16 vCPUs (AMD EPYC)."]}}